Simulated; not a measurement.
{"formula": "Ta6RhIr", "space_group": "Pm-3", "property": "phonon-limited electrical resistivity", "method": {"name": "Harmonic phonons and their coupling to the electrons by linear response in PBEsol, with spin–orbit coupling, and then the Boltzmann equation, whose result our own script scales to the converged plasma energy", "program": "dft", "known_error": "In our tests on 16 heavy metals it gave 0.6 to 1.3 times the measured resistivities, and typically 0.85 times."}, "notes": ["Rh and Ir are ordered here on sites with like surroundings, over which a real sample may mix them at random. The resistivity is the ordered model's. Scattering by disorder is left out, and can far outweigh the phonons', so the disordered alloy's may be many times higher.", "The mesh of phonons stands for a supercell 15 Å wide. The electrons' smearing of 0.4 eV, with which the phonons were calculated, can hide a weak charge-density wave. For the sums over the Fermi surface, the phonons and their coupling were interpolated onto a much denser mesh.", "The wire is a square one along an edge of the cubic cell, whose walls scatter every electron diffusely. Wires in other directions may differ: in our two tests on cubic metals, they gave up to 7% more in NiAl, and about twice as much in ReO₃.", "In our tests on 19 superconductors, which were without spin–orbit coupling, λ in PBEsol missed the value inferred from experiment by a factor of 1.4 on average.", "It's in PBEsol since we don't run r²SCAN's linear response with spin–orbit coupling."], "caution": "Some of these results are doubtful; see the notes after them.", "structure": {"cell": {"a": 5.139}, "sites": [["Ta", "6f", 0.2503, 0, 0.5], ["Rh", "1a", 0, 0, 0], ["Ir", "1b", 0.5, 0.5, 0.5]], "relaxed_in": "r²SCAN", "starting_structure": "a calculated one from the Open Quantum Materials Database"}, "values": {"resistivity_300K_microohm_cm": 28, "resistivity_rise_300K_percent_per_K": 0.36, "resistivity_77K_microohm_cm": 4.5, "resistivity_of_8nm_wire_along_best_of_three_axes_300K_microohm_cm": 49, "current_weighted_mean_free_path_300K_nm": 6.9, "drude_lifetime_300K_fs": 14, "electronic_thermal_conductivity_by_wiedemann_franz_300K_W_per_m_K": 27, "plasma_energy_eV": 3.5, "root_mean_square_fermi_speed_1e6_m_per_s": 0.44, "states_of_both_spins_at_fermi_level_per_eV_per_atom": 0.41, "electron_phonon_coupling_lambda": 0.28, "transport_electron_phonon_coupling": 0.29, "phonon_energy_below_which_half_of_the_transport_coupling_lies_meV": 15, "phonon_energy_below_which_half_of_the_resistivity_at_77K_lies_meV": 15}, "ground_state": {"method": "r²SCAN", "program": "dft", "energy_above_hull_meV_per_atom": 1, "magnetic_order": "none"}, "notes_on_the_results": {"notes": ["The values aren't for the structure given, but for the one to which it relaxes again in PBEsol without spin–orbit coupling, where its volume is 1.6% smaller.", "In μΩ cm, the resistivity is 1207 times the transport coupling, λ_tr, over the square of the plasma energy in eV, times 0.97 for how fully 300 K excites the phonons, and times 1.03 for the rest: the current favours the states that scatter least, and the bands change within kT of the Fermi level. The rise with temperature and the value at 77 K are by Ziman's formula, which at 77 K lay 10 to 80% above the full Boltzmann equation in our tests.", "The mean free path isn't scaled to the converged plasma energy, and its convergence with the mesh for the Fermi surface wasn't checked. With an eighth of the points on the mesh for the Fermi surface, the resistivity comes out 2% lower, and the wire's differs by 1%. The full mesh's density of states is within 3% of the converged one. The phonons' own mesh wasn't refined. The phonons were calculated directly at none of the wavevectors that would double the primitive cell, so an instability there could be missed."]}, "run_times": {"this_property": ["PBEsol single point, 2 runs (8 atoms): 3 s (5×5×5 k-mesh) and 11 s (686 k-points) on 4 vCPUs (Intel Xeon).", "PBEsol relaxation (8 atoms, 250 k-points, 5 steps): 6 s on 4 vCPUs (Intel Xeon).", "PBEsol+SOC DFPT electron–phonon coupling with its ground state, Boltzmann resistivity and Eliashberg equations (8 atoms, 6×6×6 k-mesh, 3×3×3 q-mesh, 16×16×16 fine k- and q-mesh): 20 min on 60 vCPUs (Intel Xeon).", "Together these used 20 vCPU-hours."]}}